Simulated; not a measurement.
{"formula": "SnAs4Se7", "space_group": "P-3m1", "property": "spin–orbit splittings at the band edges", "method": {"name": "r²SCAN with spin–orbit coupling", "program": "dft", "known_error": "In our tests on 11 semiconductors with no atom heavier than tellurium, r²SCAN's split-off energies were typically 5% under the measured ones (in Carrier and Wei, arXiv:cond-mat/0403409), while its gaps are usually too narrow, and its spin splittings have had only one test against measurement (Sakano et al., arXiv:1205.3005)."}, "notes": ["The bands, and so the gap, were made self-consistent with spin–orbit coupling, with no atom moved.", "The crystal has an inversion, which with time reversal keeps every level twofold, so no band's spins are split.", "Coordinates of k are in the reciprocal axes of the conventional cell."], "caution": "The crystal's structure or ground state is in some doubt; see the notes after the results.", "structure": {"cell": {"a": 3.837, "c": 22.207}, "sites": [["Sn", "1a", 0, 0, 0], ["As", "2d", "1/3", "2/3", 0.1644], ["As", "2d", "1/3", "2/3", 0.4222], ["Se", "1b", 0, 0, 0.5], ["Se", "2c", 0, 0, 0.2275], ["Se", "2d", "1/3", "2/3", 0.6422], ["Se", "2d", "1/3", "2/3", 0.9148]], "relaxed_in": "r²SCAN+rVV10", "starting_structure": "a calculated one from the Alexandria database"}, "values": {"r²SCAN_gap_without_the_coupling_eV": 0.36, "r²SCAN_gap_with_the_coupling_eV": 0.32, "valence_top_at": "near k = (0.08, 0, 0.12)", "conduction_bottom_at": "A", "valence_spin_splitting_meV": 0, "valence_spin_splitting_coefficient_α_eV_Å": 0, "conduction_spin_splitting_meV": 0, "conduction_spin_splitting_coefficient_α_eV_Å": 0}, "ground_state": {"method": "r²SCAN+rVV10", "program": "dft", "energy_above_hull_meV_per_atom": 66, "magnetic_order": "none"}, "notes_on_the_results": {"notes": ["Without the coupling, neither edge is a threefold level that lies clear of the other bands, so no split-off energy is given.", "The remaining notes are on the crystal's structure and ground state.", "In r²SCAN+rVV10, a gap as narrow as this crystal's is often half the real one, or less."]}, "run_times": {"this_property": ["r²SCAN single point, 2 runs (12 atoms): 9 s (36 k-points) and 17 s (200 k-points) on 4 vCPUs (AMD EPYC).", "r²SCAN single point with band energies (12 atoms, 144 k-points, bands at 61 k-points): 9 s on 16 vCPUs (AMD EPYC).", "r²SCAN single point with band energies, 4 runs (12 atoms, 144 k-points): from 13 s (bands at 15 k-points) to 16 s (bands at 11 k-points) on 4 vCPUs (AMD EPYC), summing to 57 s.", "r²SCAN+SOC single point with band energies (12 atoms, 98 k-points, with a search for the band edges over many further k-points): 18 s on 16 vCPUs (AMD EPYC).", "Together these used 13 vCPU-minutes."]}}